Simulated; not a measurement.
{"series": "Guests in place of Si at the (103)[010] symmetric tilt boundary of MoSi2 (C11b)", "what_changes": "the guest", "about": "These values are gathered from the members' own records, and the series may have further members that aren't given here. A pair of members is compared in the methods that have both. The methods disagree on it if two put it in opposite orders, each by more than any stated margin, and it's otherwise too close to tell if one is within that margin. Signs are counted likewise. A percentage is null where the mean size is within the margin. Agreement between methods doesn't show that they're right.", "quantities": [{"quantity": "segregation energy, in eV: the guest's lowest form at the boundary less its lowest in the bulk, so negative where it's bound", "methods_and_checks": [{"for": ["B in place of Si", "Al in place of Si", "P in place of Si", "S in place of Si", "Cl in place of Si", "Ti in place of Si", "Cu in place of Si", "As in place of Si", "Mo in place of Si", "Ru in place of Si", "Sb in place of Si"], "about": "r²SCAN relaxations, from a learned potential's search, with the other methods as single points on those structures, scaled to their own lattices. They're at 0 K, with one guest in a small periodic cell. A guest is kept to its named sort of site, in the bulk too, though it may prefer another. In our tests on 6 cases in conducting compounds, twice the area moved the lowest segregation energy by 0.03 eV on average (3% of the mean size, and at most 0.05 eV), and the change in the work of separation by 0.02 eV on average (2% of the mean size, and at most 0.03 eV). Harder searches on other potentials found a form over 0.05 eV lower, in the bulk or at the boundary, in 1 of 20 random cases, and on the faces in 1 of 20. The wider cells were of NiAl, RuAl and TiN, the searches were in those, ZrN and TaN, and neither had a silicide or an antisite. The perfect crystal's energy, from which a segregation energy counts, is corrected to a cell of 432 sites, by a method's own change there, or else by that of r²SCAN (or RPBE, for RPBE+D4). In MoSi2 and WSi2 a defect's energy can converge slowly with the cell's size. So a weak binding's sign may differ at a lower coverage. Too few measurements could be compared to pass or fail our segregation energies in conducting compounds. Against the only one, a loosely measured free energy in NiAl, r²SCAN bound the guest too strongly, by 438% of the measured size."}, {"for": ["Mn in place of Si"], "about": "r²SCAN relaxations, from a learned potential's search, with the other methods as single points on those structures, scaled to their own lattices. They're at 0 K, with one guest in a small periodic cell. A guest is kept to its named sort of site, in the bulk too, though it may prefer another. In our tests on 6 cases in conducting compounds, twice the area moved the lowest segregation energy by 0.03 eV on average (3% of the mean size, and at most 0.05 eV), and the change in the work of separation by 0.02 eV on average (2% of the mean size, and at most 0.03 eV). Harder searches on other potentials found a form over 0.05 eV lower, in the bulk or at the boundary, in 1 of 20 random cases, and on the faces in 1 of 20. The wider cells were of NiAl, RuAl and TiN, the searches were in those, ZrN and TaN, and neither had a silicide or an antisite. The perfect crystal's energy, from which a segregation energy counts, is corrected to a cell of 432 sites, by a method's own change there, or else by that of r²SCAN (or RPBE, for RPBE+D4). In MoSi2 and WSi2 a defect's energy can converge slowly with the cell's size. So a weak binding's sign may differ at a lower coverage. Too few measurements could be compared to pass or fail our segregation energies in conducting compounds. Against the only one, a loosely measured free energy in NiAl, r²SCAN bound the guest too strongly, by 438% of the measured size."}], "members": [{"member": "B in place of Si", "r²SCAN": -0.38, "PBEsol": -0.35, "RPBE": -0.33}, {"member": "Al in place of Si", "r²SCAN": -0.42, "PBEsol": -0.4, "RPBE": -0.36}, {"member": "P in place of Si", "r²SCAN": 0.01, "PBEsol": 0.05, "RPBE": 0.02}, {"member": "S in place of Si", "r²SCAN": -0.27, "PBEsol": -0.24, "RPBE": -0.31}, {"member": "Cl in place of Si", "r²SCAN": -1.44, "PBEsol": -1.22, "RPBE": -1.24}, {"member": "Ti in place of Si", "r²SCAN": -1.5, "PBEsol": -1.45, "RPBE": -1.36}, {"member": "Mn in place of Si", "r²SCAN": -1.44, "PBEsol": -1.53, "RPBE": -1.39}, {"member": "Cu in place of Si", "r²SCAN": -1.12, "PBEsol": -1.07, "RPBE": -0.99}, {"member": "As in place of Si", "r²SCAN": -0.06, "PBEsol": -0.04, "RPBE": -0.05}, {"member": "Mo in place of Si", "r²SCAN": -1.57, "PBEsol": -1.61, "RPBE": -1.52}, {"member": "Ru in place of Si", "note": "In the perfect crystal's larger cell, r²SCAN's final single point has forces of up to 0.28 eV/Å, so that form may lie somewhat lower.", "r²SCAN": -2.38, "PBEsol": -2.06, "RPBE": -2.06}, {"member": "Sb in place of Si", "r²SCAN": -0.05, "PBEsol": -0.07, "RPBE": -0.09}], "agreement": {"margin": 0.05, "PBEsol against r²SCAN": {"on_each_member's_sign": {"agree": 9, "disagree": 0, "too_close_to_tell": 3}, "on_each_pair's_order": {"agree": 62, "disagree": 1, "too_close_to_tell": 3}, "mean_difference": 0.0525, "mean_absolute_difference_as_percent_of_the_mean_size": 8.7, "mean_absolute_difference_in_changes_between_members_as_percent_of_their_mean_size": 12.6}, "RPBE against r²SCAN": {"on_each_member's_sign": {"agree": 9, "disagree": 0, "too_close_to_tell": 3}, "on_each_pair's_order": {"agree": 60, "disagree": 0, "too_close_to_tell": 6}, "mean_difference": 0.0783, "mean_absolute_difference_as_percent_of_the_mean_size": 10.3, "mean_absolute_difference_in_changes_between_members_as_percent_of_their_mean_size": 12.8}}}, {"quantity": "change in the ideal work of separation, in eV for each guest, when the boundary is parted into two free faces, with the guest in its lowest form on or just under either face", "methods_and_checks": [{"for": ["B in place of Si", "Al in place of Si", "P in place of Si", "S in place of Si", "Cl in place of Si", "Ti in place of Si", "Cu in place of Si", "As in place of Si", "Mo in place of Si", "Ru in place of Si", "Sb in place of Si"], "about": "r²SCAN relaxations, from a learned potential's search, with the other methods as single points on those structures, scaled to their own lattices. They're at 0 K, with one guest in a small periodic cell. A guest is kept to its named sort of site, in the bulk too, though it may prefer another. In our tests on 6 cases in conducting compounds, twice the area moved the lowest segregation energy by 0.03 eV on average (3% of the mean size, and at most 0.05 eV), and the change in the work of separation by 0.02 eV on average (2% of the mean size, and at most 0.03 eV). Harder searches on other potentials found a form over 0.05 eV lower, in the bulk or at the boundary, in 1 of 20 random cases, and on the faces in 1 of 20. The wider cells were of NiAl, RuAl and TiN, the searches were in those, ZrN and TaN, and neither had a silicide or an antisite. Too few measurements could be compared to pass or fail our changes to cohesion in conducting compounds. r²SCAN had the right sign for 0 of 2 guests that mechanical tests find to strengthen NiAl's boundaries, or for 2 of 2 with the guest left where the cut finds it. No other compound was checked."}, {"for": ["Mn in place of Si"], "about": "r²SCAN relaxations, from a learned potential's search, with the other methods as single points on those structures, scaled to their own lattices. They're at 0 K, with one guest in a small periodic cell. A guest is kept to its named sort of site, in the bulk too, though it may prefer another. In our tests on 6 cases in conducting compounds, twice the area moved the lowest segregation energy by 0.03 eV on average (3% of the mean size, and at most 0.05 eV), and the change in the work of separation by 0.02 eV on average (2% of the mean size, and at most 0.03 eV). Harder searches on other potentials found a form over 0.05 eV lower, in the bulk or at the boundary, in 1 of 20 random cases, and on the faces in 1 of 20. The wider cells were of NiAl, RuAl and TiN, the searches were in those, ZrN and TaN, and neither had a silicide or an antisite. Too few measurements could be compared to pass or fail our changes to cohesion in conducting compounds. r²SCAN had the right sign for 0 of 2 guests that mechanical tests find to strengthen NiAl's boundaries, or for 2 of 2 with the guest left where the cut finds it. No other compound was checked."}], "members": [{"member": "B in place of Si", "r²SCAN": -0.18, "PBEsol": -0.03, "RPBE": -0.13}, {"member": "Al in place of Si", "r²SCAN": 0.43, "PBEsol": 0.36, "RPBE": 0.4}, {"member": "P in place of Si", "r²SCAN": -0.89, "PBEsol": -0.82, "RPBE": -0.87}, {"member": "S in place of Si", "r²SCAN": -2.62, "PBEsol": -2.02, "RPBE": -2.43}, {"member": "Cl in place of Si", "r²SCAN": -4.29, "PBEsol": -3.67, "RPBE": -4.02}, {"member": "Ti in place of Si", "r²SCAN": 0.16, "PBEsol": 0.19, "RPBE": 0.13}, {"member": "Mn in place of Si", "r²SCAN": 0.55}, {"member": "Cu in place of Si", "r²SCAN": 0.9, "PBEsol": 0.92, "RPBE": 0.76}, {"member": "As in place of Si", "r²SCAN": -1.31, "PBEsol": -1.24, "RPBE": -1.29}, {"member": "Mo in place of Si", "r²SCAN": -0.9, "PBEsol": -0.72, "RPBE": -0.76}, {"member": "Ru in place of Si", "note": "In the perfect crystal's larger cell, r²SCAN's final single point has forces of up to 0.28 eV/Å, so that form may lie somewhat lower.", "r²SCAN": -0.27, "PBEsol": -0.25, "RPBE": -0.27}, {"member": "Sb in place of Si", "r²SCAN": -2.4, "PBEsol": -2.28, "RPBE": -2.28}]}]}